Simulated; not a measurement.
{"material": "HfN on AlGaAs₂(001)", "family": "semiconductors under one contact", "design": {"semiconductor": "AlGaAs2", "face": "(001)", "contact": "HfN"}, "name": "HfN on AlGaAs₂(001)", "semiconductor": "AlGaAs2", "semiconductor_face": "(001)", "contact": "HfN", "contact_structure": "rock salt", "contact_space_group": "Fm-3m", "spin": "none, so any magnetic order is left out", "terminating_element": null, "segregated_element": null, "method": "Periodic cells of alternating semiconductor and contact, each with two interfaces and its own orientation of the contact, which takes the strain. The learned potential PET-MAD chose each cell's endings and arrangement. Our DFT code then relaxed all but the semiconductor's middle in r²SCAN (PAW, 480 eV). A barrier joins r²SCAN's Fermi level to the bulk's HSE06 band edges through the electrostatic potential in that middle, with spin–orbit coupling in the valence edge. It and the interface energy are means of the cell's two interfaces. The interface energy is against the bulk semiconductor and the strained contact, whose strain energy is the learned potential's, at the chemical potentials given, which are in the middle of any range that is left free, and against the pure element for any added atoms. That with no reservoir has each cell at the potentials that favour it least, of those that the two crystals allow with the difference between the two mixed elements held as given. A relaxation has settled once its forces are under 0.12 eV/Å and the next step promises under 0.03 eV, or once they are under 0.35 eV/Å and two steps have gained under 0.03 eV.", "check_against_measurements": {"summary": "The calculated electron barriers were compared with 84 published values, for cleanly laid metals and a few silicides on 16 semiconductors, and their difference between two semiconductors under one contact was 0.42 eV off (root mean square), or 0.38 eV without two partly finished cases. Diamond, SiC, GaN and ZnO were then set aside, as their barriers had been 0.6 to 1.2 eV off in separate checks of changing the contact, and on the other eleven it was 0.30 eV off, against 0.58 eV for predicting none, with barriers that were 0.16 eV too low on average, and nearly 0.4 eV on ZnS, ZnTe and CdTe. The difference between two contacts on one III–V crystal was worse than predicting none, and so was that between two nitrides or other such compounds on Si or Ge. On Ge, counting a later comparison, six of the seven contacts that were calculated under 0.35 eV measure 0.49 to 0.60. The ordered alloys, InAs, GaSb, AlSb, AlP, BP, BAs, BeTe, CdSe, the polar faces of CdS, compound contacts on any of these but Si and Ge, hole barriers, interface energies and the effect of changing the face are unchecked.", "properties": {"electron barrier": {"bar": "missed, with an error in a change of 0.42 eV, against a bar of 0.40 and 1.50 for predicting no change, once two partly finished cases are counted", "least_change_taken_as_resolved": "0.45 eV"}}, "failed": {"a barrier's change between two contacts on one III–V crystal": "an error in a change of 0.22 eV, against a bar of 0.40 and 0.17 for predicting no change", "a barrier's change between two nitrides or other such compounds on Si or Ge": "an error in a change of 0.36 eV, against a bar of 0.40 and 0.26 for predicting no change"}}, "notes": ["arsenic's chemical potential is against its layers as r²SCAN relaxed them, which lie much further apart than in grey arsenic", "every interface is clean and at 0 K; the search lets the outer 3 to 4 Å of each crystal mix, which for a reactive metal can take up most or all of the contact, as that may be only 11 Å thick", "the search is short and can miss the lowest arrangement, and the barriers have no image lowering or band bending", "the k-mesh is shifted to leave out the zone's centre, so states at a band's very edge aren't sampled; a negative barrier means that the Fermi level lies in the band, and its size is rough", "VASP supplied the band edges' small steps from the k-mesh to the true extrema, and the spin–orbit shift", "the two mixed elements' chemical potentials differ as the energies of formation of AlAs and GaAs do, or as nearly as the contact allows", "AlGaAs₂ is an ordered crystal, which stands for the alloy with equal parts", "a parent compound's calculated gap is 0.2 to 0.4 eV too narrow, so this crystal's is probably narrower than the real alloy's"], "caution": "Some of these results are doubtful; see the notes after them.", "electron_barrier_eV": 1.1, "hole_barrier_eV": 0.64, "hse06_band_gap_eV": 1.74, "interface_energy_J_per_m2": 1.1, "interface_energy_with_no_reservoir_J_per_m2": 2.17, "values_are": "means over the cells", "cells_without_a_result": 0, "barrier_standard_error_eV": 0.19, "barrier_standard_error_is": "from these cells' scatter", "chemical_potentials_against_the_elements_eV": {"Al": -0.79, "Ga": -0.45, "As": -0.45, "Hf": -1.88, "N": -1.88}, "cells": [{"contact_face": "(100)", "contact_strains_percent": [-0.8, -0.8], "area_angstrom2": 80.6, "formula": "Al20As45Ga20Hf48N48", "electron_barrier_eV": 1.28, "hole_barrier_eV": 0.45, "interface_energy_J_per_m2": 0.99, "k_mesh": [4, 4, 1], "largest_force_eV_per_angstrom": 0.04, "relaxation_settled": true, "thickest_mixed_layer_angstrom": 0.0, "contact_atoms": 96, "contact_atoms_over_3.6_angstrom_from_the_semiconductors": 66, "structure_from_the_learned_potential": {"lattice_angstrom": [[4.015, 8.029, 0.0], [-8.029, 4.015, 0.0], [0.955, -1.947, 39.194]], "species": ["N", "N", "N", "N", "N", "N", "N", "Hf", "N", "Hf", "Hf", "Hf", "Hf", "Hf", "Hf", "Hf", "Hf", "N", "N", "N", "N", "Hf", "N", "N", "N", "N", "Hf", "Hf", "Hf", "Hf", "Hf", "Hf", "As", "As", "As", "As", "As", "Al", "Al", "Al", "Al", "Al", "As", "As", "As", "As", "As", "Ga", "Ga", "Ga", "Ga", "Ga", "As", "As", "As", "As", "As", "Al", "Al", "Al", "Al", "Al", "As", "As", "As", "As", "As", "Ga", "Ga", "Ga", "Ga", "Ga", "As", "As", "As", "As", "As", "Al", "Al", "Al", "Al", "Al", "As", "As", "As", "As", "As", "Ga", "Ga", "Ga", "Ga", "Ga", "As", "As", "As", "As", "As", "Al", "Al", "Al", "Al", "Al", "As", "As", "As", "As", "As", "Ga", "Ga", "Ga", "Ga", "Ga", "As", "As", "As", "As", "As", "Hf", "Hf", "Hf", "Hf", "Hf", "Hf", "N", "N", "N", "N", "Hf", "N", "N", "N", "N", "Hf", "Hf", "Hf", "Hf", "Hf", "Hf", "Hf", "Hf", "Hf", "N", "N", "N", "N", "N", "N", "N", "N", "N", "N", "N", "N", "N", "N", "N", "N", "Hf", "Hf", "Hf", "Hf", "Hf", "Hf", "Hf", "Hf", "N", "N", "N", "N", "N", "N", "N", "N", "Hf", "Hf", "Hf", "Hf", "Hf", "Hf", "Hf", "Hf"], "cartesian_positions_angstrom": [[0.053, 4.006, -16.102], [-1.96, 10.037, -16.035], [-3.961, 6.02, -16.119], [-0.952, 7.056, -16.121], [-2.922, 3.028, -16.103], [2.053, 8.025, -16.11], [-6.974, 4.978, -16.104], [-1.914, 5.016, -16.236], [-4.999, 9.005, -16.095], [-6.014, 7.009, -16.225], [-4.966, 3.983, -16.222], [-2.969, 8.057, -16.212], [0.057, 9.06, -16.212], [1.038, 6.002, -16.202], [-0.931, 2.006, -16.197], [-3.977, 11.012, -16.198], [-3.964, 6.008, -13.979], [-1.924, 5.102, -14.06], [-5.993, 6.925, -14.05], [-4.897, 4.006, -14.032], [0.083, 9.105, -14.018], [-0.97, 7.067, -13.9], [-4.016, 10.969, -13.981], [1.01, 6.022, -13.974], [-3.006, 8.033, -13.966], [-0.907, 1.982, -13.95], [2.049, 8.025, -13.86], [-6.963, 4.96, -13.823], [-2.914, 3.058, -13.838], [-5.004, 8.977, -13.821], [0.055, 4.009, -13.52], [-1.941, 10.052, -13.694], [1.991, 4.132, -11.414], [-1.897, 3.915, -11.41], [-6.677, 4.021, -11.326], [-1.103, 8.031, -11.286], [1.459, 8.048, -11.155], [-6.013, 6.058, -10.047], [-1.892, 5.949, -9.972], [-1.964, 10.106, -9.971], [1.928, 5.995, -9.854], [-2.026, 2.051, -9.844], [-3.984, 6.043, -8.63], [-4.002, 9.998, -8.571], [0.043, 2.008, -8.532], [-4.04, 2.098, -8.465], [-0.019, 5.967, -8.406], [-3.985, 12.028, -7.136], [-4.011, 8.015, -7.134], [-4.02, 4.094, -7.086], [-0.021, 8.053, -7.083], [-0.003, 3.958, -7.032], [-6.024, 4.027, -5.663], [2.032, 4.003, -5.662], [2.023, 8.03, -5.691], [-2.023, 4.016, -5.646], [-2.025, 8.029, -5.665], [-2.007, 10.037, -4.256], [-6.022, 6.022, -4.256], [2.007, 6.022, -4.256], [-2.007, 2.007, -4.256], [-2.007, 6.022, -4.256], [0.0, 10.037, -2.844], [-4.015, 6.022, -2.844], [-4.015, 10.037, -2.844], [0.0, 2.007, -2.844], [0.0, 6.022, -2.844], [-4.015, 4.015, -1.422], [-4.015, 8.029, -1.422], [0.0, 0.0, -1.422], [0.0, 4.015, -1.422], [0.0, 8.029, -1.422], [-6.022, 4.015, 0.0], [2.007, 4.015, 0.0], [2.007, 8.029, 0.0], [-2.007, 4.015, 0.0], [-2.007, 8.029, 0.0], [-2.007, 10.037, 1.411], [-6.022, 6.022, 1.411], [2.007, 6.022, 1.411], [-2.007, 2.007, 1.411], [-2.007, 6.022, 1.411], [0.0, 10.037, 2.822], [-4.015, 6.022, 2.822], [-4.015, 10.037, 2.822], [0.0, 2.007, 2.822], [0.0, 6.022, 2.822], [-4.015, 4.015, 4.245], [-4.015, 8.029, 4.245], [0.0, 0.0, 4.245], [0.0, 4.015, 4.245], [0.0, 8.029, 4.245], [-6.021, 3.995, 5.671], [2.007, 4.023, 5.698], [1.996, 8.021, 5.673], [-2.006, 3.994, 5.653], [-1.995, 8.049, 5.667], [-1.944, 6.016, 7.018], [-6.046, 5.998, 7.075], [-2.089, 1.998, 7.08], [-1.987, 10.038, 7.12], [2.026, 6.042, 7.127], [-3.955, 5.998, 8.373], [-0.088, 1.976, 8.447], [-0.0, 6.068, 8.509], [-3.97, 10.041, 8.55], [-4.035, 2.044, 8.618], [-0.045, 3.999, 9.826], [-3.967, 7.94, 9.838], [-3.933, 4.134, 9.958], [-0.068, 0.035, 9.965], [-0.026, 8.05, 10.047], [-6.028, 7.487, 11.134], [-5.996, 4.93, 11.271], [1.989, 7.315, 11.309], [-1.896, 4.112, 11.41], [-2.127, 7.993, 11.418], [-0.018, 0.067, 13.722], [-2.003, 6.077, 13.513], [-2.96, 9.054, 13.825], [-1.054, 3.104, 13.837], [1.06, 7.094, 13.82], [2.01, 4.06, 13.85], [0.024, 5.115, 13.938], [-2.015, 11.048, 13.956], [-4.949, 10.036, 13.967], [-4.017, 7.034, 13.961], [-5.066, 5.055, 13.889], [0.931, 2.092, 13.997], [-2.002, 1.125, 14.022], [-0.906, 8.061, 14.03], [-3.097, 4.098, 14.035], [-4.006, 2.06, 13.974], [-0.004, 5.096, 16.183], [-4.995, 10.079, 16.19], [-4.0, 7.063, 16.19], [0.974, 2.069, 16.202], [-6.05, 3.058, 16.205], [-1.984, 1.062, 16.213], [-0.992, 8.043, 16.216], [-3.016, 4.111, 16.222], [-2.985, 9.056, 16.088], [1.041, 7.08, 16.095], [-1.023, 3.104, 16.095], [2.01, 4.064, 16.1], [-4.016, 2.065, 16.113], [-5.05, 5.074, 16.11], [-2.0, 6.077, 16.09], [-0.002, 0.05, 16.029], [1.005, 2.065, 18.489], [-6.02, 3.064, 18.495], [-3.01, 4.072, 18.507], [-2.005, 1.06, 18.504], [3.016, 6.075, 18.494], [-4.012, 7.08, 18.492], [-0.998, 8.084, 18.51], [0.004, 5.074, 18.484], [1.013, 7.077, 18.439], [2.01, 4.071, 18.431], [-3.01, 9.084, 18.435], [-2.005, 6.079, 18.459], [-1.002, 3.07, 18.435], [0.001, 0.052, 18.429], [-5.025, 5.074, 18.433], [-4.014, 2.062, 18.432], [0.003, 0.055, 20.688], [-3.011, 9.088, 20.69], [-4.012, 2.065, 20.679], [1.009, 7.084, 20.685], [2.009, 4.071, 20.689], [-5.017, 5.072, 20.682], [-2.006, 6.079, 20.697], [-1.0, 3.07, 20.676], [0.004, 5.083, 20.747], [1.006, 2.062, 20.725], [-4.017, 7.083, 20.75], [-3.011, 4.072, 20.754], [-2.002, 1.06, 20.745], [3.013, 6.077, 20.752], [-6.026, 3.059, 20.744], [-1.004, 8.087, 20.757]]}, "structure_relaxed_in_r2scan": {"lattice_angstrom": [[4.015, 8.029, 0.0], [-8.029, 4.015, 0.0], [0.952, -1.939, 39.259]], "species": ["N", "N", "N", "N", "N", "N", "N", "Hf", "N", "Hf", "Hf", "Hf", "Hf", "Hf", "Hf", "Hf", "Hf", "N", "N", "N", "N", "Hf", "N", "N", "N", "N", "Hf", "Hf", "Hf", "Hf", "Hf", "Hf", "As", "As", "As", "As", "As", "Al", "Al", "Al", "Al", "Al", "As", "As", "As", "As", "As", "Ga", "Ga", "Ga", "Ga", "Ga", "As", "As", "As", "As", "As", "Al", "Al", "Al", "Al", "Al", "As", "As", "As", "As", "As", "Ga", "Ga", "Ga", "Ga", "Ga", "As", "As", "As", "As", "As", "Al", "Al", "Al", "Al", "Al", "As", "As", "As", "As", "As", "Ga", "Ga", "Ga", "Ga", "Ga", "As", "As", "As", "As", "As", "Al", "Al", "Al", "Al", "Al", "As", "As", "As", "As", "As", "Ga", "Ga", "Ga", "Ga", "Ga", "As", "As", "As", "As", "As", "Hf", "Hf", "Hf", "Hf", "Hf", "Hf", "N", "N", "N", "N", "Hf", "N", "N", "N", "N", "Hf", "Hf", "Hf", "Hf", "Hf", "Hf", "Hf", "Hf", "Hf", "N", "N", "N", "N", "N", "N", "N", "N", "N", "N", "N", "N", "N", "N", "N", "N", "Hf", "Hf", "Hf", "Hf", "Hf", "Hf", "Hf", "Hf", "N", "N", "N", "N", "N", "N", "N", "N", "Hf", "Hf", "Hf", "Hf", "Hf", "Hf", "Hf", "Hf"], "cartesian_positions_angstrom": [[0.057, 4.007, -16.102], [-1.952, 10.036, -16.02], [-3.954, 6.015, -16.065], [-0.944, 7.045, -16.101], [-2.926, 3.023, -16.068], [2.061, 8.021, -16.064], [-6.967, 4.982, -16.077], [-1.911, 5.014, -16.225], [-4.983, 9.01, -16.07], [-6.004, 7.006, -16.221], [-4.949, 3.995, -16.224], [-2.969, 8.041, -16.221], [0.084, 9.052, -16.216], [1.051, 6.004, -16.199], [-0.926, 2.004, -16.214], [-3.986, 11.021, -16.207], [-3.958, 6.002, -13.955], [-1.909, 5.089, -14.056], [-5.996, 6.943, -14.046], [-4.894, 4.005, -14.03], [0.088, 9.093, -14.013], [-0.964, 7.067, -13.886], [-4.007, 10.974, -13.987], [1.016, 6.008, -13.972], [-2.995, 8.031, -13.978], [-0.906, 1.998, -13.951], [2.064, 8.03, -13.834], [-6.951, 4.965, -13.805], [-2.912, 3.052, -13.828], [-4.998, 8.978, -13.826], [0.057, 4.01, -13.486], [-1.938, 10.049, -13.803], [2.001, 4.124, -11.394], [-1.944, 3.942, -11.395], [-6.693, 4.026, -11.305], [-1.139, 8.022, -11.253], [1.404, 8.05, -11.143], [-6.023, 6.045, -10.052], [-1.894, 5.954, -9.959], [-1.969, 10.115, -9.973], [1.927, 5.99, -9.849], [-2.034, 2.067, -9.847], [-3.991, 6.045, -8.623], [-4.001, 10.006, -8.558], [0.038, 2.012, -8.521], [-4.046, 2.091, -8.458], [-0.02, 5.964, -8.391], [-3.989, 12.032, -7.129], [-4.02, 8.018, -7.129], [-4.021, 4.093, -7.088], [-0.027, 8.051, -7.079], [-0.007, 3.957, -7.023], [-6.025, 4.027, -5.668], [2.027, 4.002, -5.661], [2.018, 8.031, -5.694], [-2.028, 4.016, -5.648], [-2.032, 8.03, -5.668], [-2.007, 10.037, -4.256], [-6.022, 6.022, -4.256], [2.007, 6.022, -4.256], [-2.007, 2.007, -4.256], [-2.007, 6.022, -4.256], [0.0, 10.037, -2.844], [-4.015, 6.022, -2.844], [-4.015, 10.037, -2.844], [0.0, 2.007, -2.844], [0.0, 6.022, -2.844], [-4.015, 4.015, -1.422], [-4.015, 8.029, -1.422], [0.0, 0.0, -1.422], [0.0, 4.015, -1.422], [0.0, 8.029, -1.422], [-6.022, 4.015, 0.0], [2.007, 4.015, 0.0], [2.007, 8.029, 0.0], [-2.007, 4.015, 0.0], [-2.007, 8.029, 0.0], [-2.007, 10.037, 1.411], [-6.022, 6.022, 1.411], [2.007, 6.022, 1.411], [-2.007, 2.007, 1.411], [-2.007, 6.022, 1.411], [0.0, 10.037, 2.822], [-4.015, 6.022, 2.822], [-4.015, 10.037, 2.822], [0.0, 2.007, 2.822], [0.0, 6.022, 2.822], [-4.015, 4.015, 4.245], [-4.015, 8.029, 4.245], [0.0, 0.0, 4.245], [0.0, 4.015, 4.245], [0.0, 8.029, 4.245], [-6.022, 3.99, 5.665], [2.006, 4.024, 5.692], [1.995, 8.026, 5.664], [-2.008, 3.993, 5.647], [-1.994, 8.048, 5.658], [-1.942, 6.015, 7.013], [-6.045, 5.994, 7.067], [-2.092, 1.999, 7.078], [-1.989, 10.031, 7.118], [2.023, 6.046, 7.117], [-3.954, 6.0, 8.362], [-0.085, 1.978, 8.437], [0.002, 6.065, 8.504], [-3.98, 10.042, 8.54], [-4.038, 2.035, 8.615], [-0.06, 3.995, 9.828], [-3.975, 7.94, 9.833], [-3.945, 4.134, 9.946], [-0.073, 0.039, 9.956], [-0.017, 8.04, 10.054], [-6.038, 7.432, 11.125], [-6.0, 4.9, 11.243], [1.994, 7.315, 11.29], [-1.919, 4.089, 11.387], [-2.126, 8.011, 11.39], [-0.011, 0.072, 13.8], [-2.002, 6.084, 13.475], [-2.955, 9.061, 13.811], [-1.046, 3.112, 13.816], [1.06, 7.108, 13.792], [2.009, 4.077, 13.817], [0.011, 5.12, 13.937], [-2.01, 11.062, 13.964], [-4.952, 10.049, 13.972], [-4.004, 7.044, 13.959], [-5.059, 5.063, 13.867], [0.943, 2.101, 13.998], [-1.997, 1.133, 14.016], [-0.919, 8.063, 14.025], [-3.08, 4.117, 14.033], [-3.998, 2.071, 13.938], [0.003, 5.102, 16.196], [-5.001, 10.07, 16.19], [-3.996, 7.077, 16.188], [0.987, 2.098, 16.201], [-6.032, 3.058, 16.21], [-1.991, 1.077, 16.21], [-0.982, 8.05, 16.208], [-3.008, 4.118, 16.208], [-2.986, 9.074, 16.052], [1.04, 7.09, 16.062], [-1.018, 3.1, 16.059], [2.017, 4.074, 16.053], [-4.009, 2.074, 16.046], [-5.037, 5.082, 16.08], [-2.001, 6.084, 16.082], [0.001, 0.06, 16.01], [1.017, 2.074, 18.559], [-6.018, 3.074, 18.57], [-2.997, 4.085, 18.578], [-2.001, 1.059, 18.574], [3.012, 6.082, 18.567], [-4.006, 7.089, 18.564], [-1.006, 8.084, 18.585], [0.003, 5.079, 18.565], [1.011, 7.091, 18.41], [2.013, 4.08, 18.39], [-2.997, 9.101, 18.399], [-1.997, 6.086, 18.439], [-1.003, 3.069, 18.403], [0.005, 0.059, 18.4], [-5.018, 5.072, 18.406], [-4.013, 2.067, 18.392], [0.006, 0.066, 20.667], [-3.008, 9.099, 20.675], [-4.013, 2.071, 20.663], [1.012, 7.076, 20.673], [2.012, 4.074, 20.683], [-5.017, 5.09, 20.669], [-2.001, 6.084, 20.688], [-0.988, 3.068, 20.671], [0.001, 5.089, 20.835], [1.01, 2.06, 20.801], [-4.006, 7.087, 20.848], [-3.008, 4.073, 20.853], [-2.005, 1.063, 20.842], [3.02, 6.092, 20.853], [-6.014, 3.068, 20.835], [-0.998, 8.097, 20.842]]}}, {"contact_face": "(111)", "contact_strains_percent": [2.4, -1.4], "area_angstrom2": 80.6, "formula": "Al25As40Ga20Hf45N54", "electron_barrier_eV": 0.91, "hole_barrier_eV": 0.82, "interface_energy_J_per_m2": 1.22, "k_mesh": [6, 2, 1], "largest_force_eV_per_angstrom": 0.111, "relaxation_settled": true, "thickest_mixed_layer_angstrom": 0.0, "contact_atoms": 99, "contact_atoms_over_3.6_angstrom_from_the_semiconductors": 61, "structure_from_the_learned_potential": {"lattice_angstrom": [[4.015, 4.015, 0.0], [-12.044, 8.029, 0.0], [-0.259, -1.156, 38.482]], "species": ["N", "N", "N", "N", "N", "N", "N", "N", "N", "Hf", "Hf", "Hf", "Hf", "Hf", "Hf", "Hf", "Hf", "Hf", "N", "N", "N", "N", "N", "N", "N", "N", "N", "Al", "Al", "Al", "Al", "Al", "As", "As", "As", "As", "As", "Ga", "Ga", "Ga", "Ga", "Ga", "As", "As", "As", "As", "As", "Al", "Al", "Al", "Al", "Al", "As", "As", "As", "As", "As", "Ga", "Ga", "Ga", "Ga", "Ga", "As", "As", "As", "As", "As", "Al", "Al", "Al", "Al", "Al", "As", "As", "As", "As", "As", "Ga", "Ga", "Ga", "Ga", "Ga", "As", "As", "As", "As", "As", "Al", "Al", "Al", "Al", "Al", "As", "As", "As", "As", "As", "Ga", "Ga", "Ga", "Ga", "Ga", "As", "As", "As", "As", "As", "Al", "Al", "Al", "Al", "Al", "N", "N", "N", "N", "N", "N", "N", "N", "N", "Hf", "Hf", "Hf", "Hf", "Hf", "Hf", "Hf", "Hf", "Hf", "N", "N", "N", "N", "N", "N", "N", "N", "N", "Hf", "Hf", "Hf", "Hf", "Hf", "Hf", "Hf", "Hf", "Hf", "N", "N", "N", "N", "N", "N", "N", "N", "N", "Hf", "Hf", "Hf", "Hf", "Hf", "Hf", "Hf", "Hf", "Hf", "N", "N", "N", "N", "N", "N", "N", "N", "N", "Hf", "Hf", "Hf", "Hf", "Hf", "Hf", "Hf", "Hf", "Hf"], "cartesian_positions_angstrom": [[-1.615, 6.403, -13.965], [-9.207, 9.997, -13.93], [-10.113, 6.802, -13.924], [-4.734, 5.539, -13.902], [-0.318, 1.09, -13.898], [-2.496, 3.286, -13.888], [0.614, 4.16, -13.88], [-3.867, 8.667, -13.871], [-6.94, 7.724, -13.874], [-10.592, 8.596, -12.682], [-7.451, 9.504, -12.636], [0.157, 5.937, -12.582], [-6.104, 4.194, -12.563], [-3.088, 4.948, -12.51], [-8.308, 6.456, -12.517], [2.469, 3.726, -12.47], [-0.664, 2.896, -12.434], [-5.135, 7.377, -12.429], [-3.264, 6.822, -11.512], [-7.783, 11.246, -11.503], [1.18, 2.376, -11.495], [-4.409, 3.618, -11.492], [-5.669, 9.189, -11.471], [-1.238, 4.737, -11.461], [-2.025, 1.54, -11.46], [-6.456, 6.01, -11.461], [-9.078, 8.119, -11.21], [-1.764, 6.242, -10.325], [-6.128, 10.589, -10.254], [-9.821, 9.646, -10.094], [-1.969, 1.832, -9.666], [-6.124, 6.051, -9.656], [-3.891, 6.026, -8.612], [-7.944, 10.073, -8.559], [0.152, 1.905, -8.512], [-8.215, 6.085, -8.507], [-0.054, 6.06, -8.498], [-4.036, 8.033, -7.13], [-0.003, 3.979, -7.115], [-7.994, 8.06, -7.086], [-4.015, 4.09, -7.08], [-8.044, 12.006, -7.038], [-10.021, 8.036, -5.666], [-2.023, 8.038, -5.69], [-6.008, 8.027, -5.665], [1.985, 4.011, -5.667], [-2.0, 4.007, -5.683], [-6.022, 10.037, -4.256], [-2.007, 6.022, -4.256], [-6.022, 6.022, -4.256], [-10.037, 10.037, -4.256], [-2.007, 2.007, -4.256], [-8.029, 6.022, -2.844], [0.0, 6.022, -2.844], [-4.015, 6.022, -2.844], [-8.029, 10.037, -2.844], [0.0, 2.007, -2.844], [-8.029, 8.029, -1.422], [-4.015, 4.015, -1.422], [-4.015, 8.029, -1.422], [0.0, 0.0, -1.422], [0.0, 4.015, -1.422], [-10.037, 8.029, 0.0], [-2.007, 8.029, 0.0], [-6.022, 8.029, 0.0], [2.007, 4.015, 0.0], [-2.007, 4.015, 0.0], [-6.022, 10.037, 1.411], [-2.007, 6.022, 1.411], [-6.022, 6.022, 1.411], [-10.037, 10.037, 1.411], [-2.007, 2.007, 1.411], [-8.029, 6.022, 2.822], [0.0, 6.022, 2.822], [-4.015, 6.022, 2.822], [-8.029, 10.037, 2.822], [0.0, 2.007, 2.822], [-8.029, 8.029, 4.245], [-4.015, 4.015, 4.245], [-4.015, 8.029, 4.245], [0.0, 0.0, 4.245], [0.0, 4.015, 4.245], [-10.033, 8.019, 5.682], [-2.006, 8.038, 5.666], [-6.025, 8.035, 5.674], [2.009, 4.006, 5.664], [-2.009, 4.007, 5.674], [-1.997, 6.029, 7.062], [-6.022, 6.03, 7.076], [-2.014, 1.989, 7.077], [2.013, 2.007, 7.079], [-6.03, 10.028, 7.104], [-4.004, 6.043, 8.482], [0.001, 1.989, 8.485], [-0.009, 6.001, 8.489], [-8.019, 6.011, 8.514], [-8.044, 10.049, 8.529], [-3.971, 4.028, 9.854], [-0.031, 3.974, 9.908], [-8.106, 8.023, 9.913], [-3.971, 8.023, 9.937], [0.001, 0.023, 9.958], [-6.054, 8.075, 11.322], [1.946, 4.195, 11.332], [-1.894, 7.868, 11.335], [-2.044, 3.922, 11.383], [-10.04, 7.895, 11.449], [1.981, 2.102, 12.48], [-5.841, 5.975, 12.489], [-1.616, 5.799, 12.919], [-2.566, 2.107, 13.085], [-6.263, 9.764, 13.165], [-0.091, 5.058, 14.032], [-5.558, 6.03, 14.285], [-4.74, 9.257, 14.288], [2.015, 2.433, 14.287], [-1.162, 1.646, 14.298], [-7.628, 8.422, 14.311], [-2.38, 6.841, 14.317], [-3.216, 3.758, 14.325], [-10.841, 7.267, 14.338], [0.648, 1.112, 15.253], [-6.914, 4.671, 15.258], [-3.728, 5.549, 15.293], [1.572, 4.286, 15.347], [-8.966, 7.092, 15.33], [-8.214, 10.109, 15.392], [-5.939, 7.86, 15.414], [-1.477, 3.427, 15.465], [-0.569, 6.565, 15.506], [0.304, 2.913, 16.701], [3.376, 3.859, 16.699], [-4.159, 7.404, 16.705], [-7.305, 6.5, 16.711], [-5.106, 4.322, 16.723], [-9.553, 8.737, 16.727], [-2.789, 2.074, 16.75], [-1.969, 5.185, 16.755], [-6.402, 9.636, 16.79], [-7.746, 8.306, 18.096], [-4.616, 9.206, 18.075], [2.054, 2.512, 18.057], [-10.875, 7.417, 18.065], [-0.144, 4.749, 18.067], [-1.041, 1.626, 18.063], [-2.393, 6.972, 18.07], [-3.276, 3.86, 18.09], [-5.515, 6.072, 18.062], [-5.941, 7.878, 19.34], [-6.831, 4.759, 19.341], [-8.175, 10.109, 19.336], [-9.08, 6.979, 19.335], [1.647, 4.315, 19.342], [0.756, 1.182, 19.343], [-0.587, 6.538, 19.347], [-1.475, 3.426, 19.344], [-3.715, 5.657, 19.346], [-9.5, 8.784, 20.653], [-6.38, 9.672, 20.657], [0.314, 2.985, 20.653], [3.435, 3.878, 20.655], [-1.917, 5.22, 20.654], [-2.807, 2.095, 20.658], [-4.146, 7.448, 20.657], [-5.037, 4.326, 20.654], [-7.272, 6.55, 20.659], [-7.709, 8.341, 21.965], [-4.582, 9.237, 21.968], [2.108, 2.556, 21.958], [-10.819, 7.459, 21.957], [-0.119, 4.78, 21.968], [-1.009, 1.66, 21.966], [-2.347, 7.019, 21.971], [-3.233, 3.905, 21.975], [-5.467, 6.116, 21.961], [0.79, 1.233, 23.238], [-8.143, 10.144, 23.219], [-1.448, 3.454, 23.236], [1.689, 4.355, 23.248], [-3.674, 5.7, 23.245], [-0.549, 6.585, 23.214], [-5.91, 7.909, 23.249], [-6.796, 4.816, 23.254], [-9.036, 7.01, 23.243]]}, "structure_relaxed_in_r2scan": {"lattice_angstrom": [[4.015, 4.015, 0.0], [-12.044, 8.029, 0.0], [-0.3, -1.179, 38.429]], "species": ["N", "N", "N", "N", "N", "N", "N", "N", "N", "Hf", "Hf", "Hf", "Hf", "Hf", "Hf", "Hf", "Hf", "Hf", "N", "N", "N", "N", "N", "N", "N", "N", "N", "Al", "Al", "Al", "Al", "Al", "As", "As", "As", "As", "As", "Ga", "Ga", "Ga", "Ga", "Ga", "As", "As", "As", "As", "As", "Al", "Al", "Al", "Al", "Al", "As", "As", "As", "As", "As", "Ga", "Ga", "Ga", "Ga", "Ga", "As", "As", "As", "As", "As", "Al", "Al", "Al", "Al", "Al", "As", "As", "As", "As", "As", "Ga", "Ga", "Ga", "Ga", "Ga", "As", "As", "As", "As", "As", "Al", "Al", "Al", "Al", "Al", "As", "As", "As", "As", "As", "Ga", "Ga", "Ga", "Ga", "Ga", "As", "As", "As", "As", "As", "Al", "Al", "Al", "Al", "Al", "N", "N", "N", "N", "N", "N", "N", "N", "N", "Hf", "Hf", "Hf", "Hf", "Hf", "Hf", "Hf", "Hf", "Hf", "N", "N", "N", "N", "N", "N", "N", "N", "N", "Hf", "Hf", "Hf", "Hf", "Hf", "Hf", "Hf", "Hf", "Hf", "N", "N", "N", "N", "N", "N", "N", "N", "N", "Hf", "Hf", "Hf", "Hf", "Hf", "Hf", "Hf", "Hf", "Hf", "N", "N", "N", "N", "N", "N", "N", "N", "N", "Hf", "Hf", "Hf", "Hf", "Hf", "Hf", "Hf", "Hf", "Hf"], "cartesian_positions_angstrom": [[-1.604, 6.394, -13.921], [-9.206, 10.001, -13.906], [-10.084, 6.809, -13.91], [-4.725, 5.524, -13.864], [-0.308, 1.073, -13.875], [-2.483, 3.281, -13.849], [0.626, 4.156, -13.854], [-3.862, 8.653, -13.856], [-6.926, 7.708, -13.86], [-10.557, 8.6, -12.679], [-7.416, 9.53, -12.682], [0.174, 5.948, -12.592], [-6.084, 4.208, -12.573], [-3.058, 4.967, -12.511], [-8.306, 6.477, -12.496], [2.496, 3.729, -12.452], [-0.645, 2.901, -12.422], [-5.11, 7.39, -12.406], [-3.245, 6.827, -11.494], [-7.788, 11.224, -11.475], [1.198, 2.382, -11.485], [-4.426, 3.593, -11.449], [-5.664, 9.178, -11.458], [-1.218, 4.718, -11.44], [-2.002, 1.541, -11.452], [-6.443, 6.025, -11.456], [-9.133, 8.081, -11.12], [-1.687, 6.28, -10.365], [-6.169, 10.582, -10.265], [-9.809, 9.64, -10.098], [-1.973, 1.855, -9.669], [-6.133, 6.043, -9.655], [-3.893, 6.032, -8.615], [-7.959, 10.072, -8.538], [0.159, 1.905, -8.522], [-8.225, 6.068, -8.494], [-0.047, 6.059, -8.479], [-4.046, 8.024, -7.125], [-0.0, 3.974, -7.115], [-7.994, 8.051, -7.088], [-4.019, 4.099, -7.082], [-8.045, 12.011, -7.042], [-10.023, 8.036, -5.662], [-2.027, 8.035, -5.684], [-6.014, 8.026, -5.653], [1.986, 4.013, -5.661], [-2.003, 4.008, -5.68], [-6.022, 10.037, -4.256], [-2.007, 6.022, -4.256], [-6.022, 6.022, -4.256], [-10.037, 10.037, -4.256], [-2.007, 2.007, -4.256], [-8.029, 6.022, -2.844], [0.0, 6.022, -2.844], [-4.015, 6.022, -2.844], [-8.029, 10.037, -2.844], [0.0, 2.007, -2.844], [-8.029, 8.029, -1.422], [-4.015, 4.015, -1.422], [-4.015, 8.029, -1.422], [0.0, 0.0, -1.422], [0.0, 4.015, -1.422], [-10.037, 8.029, 0.0], [-2.007, 8.029, 0.0], [-6.022, 8.029, 0.0], [2.007, 4.015, 0.0], [-2.007, 4.015, 0.0], [-6.022, 10.037, 1.411], [-2.007, 6.022, 1.411], [-6.022, 6.022, 1.411], [-10.037, 10.037, 1.411], [-2.007, 2.007, 1.411], [-8.029, 6.022, 2.822], [0.0, 6.022, 2.822], [-4.015, 6.022, 2.822], [-8.029, 10.037, 2.822], [0.0, 2.007, 2.822], [-8.029, 8.029, 4.245], [-4.015, 4.015, 4.245], [-4.015, 8.029, 4.245], [0.0, 0.0, 4.245], [0.0, 4.015, 4.245], [-10.033, 8.023, 5.676], [-2.007, 8.043, 5.662], [-6.025, 8.038, 5.668], [2.008, 4.011, 5.658], [-2.01, 4.013, 5.668], [-1.999, 6.034, 7.068], [-6.025, 6.035, 7.082], [-2.015, 1.996, 7.08], [2.017, 2.013, 7.082], [-6.031, 10.031, 7.107], [-4.007, 6.048, 8.481], [0.002, 2.002, 8.473], [-0.009, 6.01, 8.489], [-8.021, 6.019, 8.515], [-8.041, 10.059, 8.528], [-3.979, 4.036, 9.866], [-0.03, 3.979, 9.914], [-8.116, 8.032, 9.922], [-3.97, 8.027, 9.946], [0.004, 0.042, 9.958], [-6.056, 8.077, 11.312], [1.954, 4.212, 11.322], [-1.9, 7.874, 11.353], [-2.046, 3.945, 11.373], [-10.052, 7.912, 11.451], [1.985, 2.124, 12.491], [-5.864, 5.989, 12.506], [-1.614, 5.798, 12.932], [-2.549, 2.14, 13.094], [-6.281, 9.715, 13.203], [-0.056, 5.122, 13.956], [-5.547, 6.028, 14.289], [-4.715, 9.261, 14.278], [2.017, 2.44, 14.289], [-1.143, 1.657, 14.29], [-7.598, 8.456, 14.278], [-2.374, 6.842, 14.323], [-3.185, 3.786, 14.312], [-10.829, 7.271, 14.333], [0.652, 1.111, 15.254], [-6.906, 4.666, 15.27], [-3.724, 5.543, 15.295], [1.572, 4.294, 15.349], [-8.952, 7.096, 15.311], [-8.209, 10.118, 15.404], [-5.926, 7.861, 15.435], [-1.478, 3.413, 15.497], [-0.556, 6.554, 15.504], [0.326, 2.92, 16.688], [3.4, 3.866, 16.682], [-4.144, 7.415, 16.685], [-7.298, 6.523, 16.68], [-5.075, 4.326, 16.715], [-9.531, 8.74, 16.701], [-2.792, 2.083, 16.746], [-1.958, 5.2, 16.748], [-6.401, 9.644, 16.77], [-7.715, 8.312, 18.071], [-4.585, 9.23, 18.037], [2.073, 2.522, 18.017], [-10.838, 7.423, 18.034], [-0.114, 4.75, 18.03], [-1.023, 1.628, 18.01], [-2.39, 6.986, 18.032], [-3.246, 3.87, 18.058], [-5.498, 6.093, 18.019], [-5.932, 7.874, 19.338], [-6.829, 4.738, 19.346], [-8.187, 10.108, 19.33], [-9.072, 6.989, 19.321], [1.648, 4.311, 19.348], [0.744, 1.175, 19.344], [-0.6, 6.533, 19.33], [-1.471, 3.425, 19.348], [-3.716, 5.636, 19.349], [-9.497, 8.769, 20.623], [-6.372, 9.678, 20.604], [0.299, 2.978, 20.629], [3.429, 3.867, 20.634], [-1.918, 5.216, 20.657], [-2.822, 2.082, 20.655], [-4.16, 7.434, 20.628], [-5.039, 4.312, 20.646], [-7.281, 6.534, 20.616], [-7.716, 8.32, 21.916], [-4.589, 9.224, 21.936], [2.096, 2.543, 21.908], [-10.838, 7.445, 21.917], [-0.134, 4.749, 21.938], [-1.01, 1.645, 21.929], [-2.376, 7.013, 21.928], [-3.253, 3.888, 21.931], [-5.481, 6.12, 21.925], [0.769, 1.21, 23.23], [-8.176, 10.109, 23.22], [-1.499, 3.421, 23.224], [1.652, 4.326, 23.239], [-3.697, 5.644, 23.231], [-0.586, 6.548, 23.199], [-5.938, 7.888, 23.242], [-6.811, 4.78, 23.245], [-9.077, 6.986, 23.237]]}}], "notes_on_the_results": {"notes": ["in cell 1 the two interfaces together are rich in the semiconductor's anions, as the search could choose among a face's endings and add atoms; a real contact with fewer to draw on could have another barrier", "the search could add or remove atoms at the chemical potentials given, as if from a reservoir, and the interface energy includes what that gained; had the two crystals been their only source, with pure elements left over or the alloy's proportions shifted, the same cells would give 2.17 J/m², or less if those elements reacted in turn", "along (001) this ordered alloy is a stack of pure planes, and the search tried only three of each face's four endings, so which parent compound's layer meets the contact, and a surplus of up to a plane, may come from that limit or from only a slight preference"]}, "run_times": ["structure search with the learned potential PET-MAD, 6 runs (106 to 223 atoms): 506 to 698 s each on 16 vCPUs (AMD EPYC, Intel Xeon).", "r²SCAN relaxation in our DFT code, 2 runs (181 to 184 atoms): 597 to 942 s each on 16 vCPUs (AMD EPYC, Intel Xeon).", "r²SCAN single point in our DFT code (181 atoms): 585 s on 60 vCPUs (AMD EPYC).", "r²SCAN single point in our DFT code (184 atoms): 549 s on 16 vCPUs (Intel Xeon)."]}